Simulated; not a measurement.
{"formula": "C10H26IKN2O6", "space_group": "P-1", "property": "effective masses", "method": {"name": "r²SCAN+rVV10 without spin–orbit coupling or phonons, as the bare bands' conductivity masses, averaged over each edge's carriers at 300 K", "program": "The DFT code and BoltzTraP2 26.3.1"}, "notes": ["A carrier's mass is the harmonic mean over directions.", "The distance to the next band is the least at one k-point, among the states within 0.1 eV of the edge.", "Spin–orbit coupling on its heavy atoms can change the masses markedly.", "Values are capped at 50 mₑ. A heavier mass is only rough, and the interpolation's noise can make it far too light.", "Coordinates of k are in the reciprocal axes of the conventional cell.", "The remaining notes are on the crystal's structure and ground state.", "The gap in r²SCAN+rVV10 is typically 20 to 30% too narrow, by our tests.", "With spin–orbit coupling a gap in r²SCAN+rVV10 is usually too narrow, so it needn't be nearer the real one than the gap without."], "caution": "Some of these results are doubtful; see the notes after them.", "structure": {"cell": {"a": 5.646, "b": 5.546, "c": 13.739, "alpha": 84.82, "beta": 82.92, "gamma": 75.9}, "sites": [["K", "1a", 0, 0, 0], ["C", "2i", 0.2778, 0.6183, 0.7755], ["C", "2i", 0.3339, 0.3225, 0.6487], ["C", "2i", 0.3391, 0.7208, 0.2436], ["C", "2i", 0.4133, 0.3746, 0.3638], ["C", "2i", 0.4142, 0.917, 0.1683], ["O", "2i", 0.2579, 0.5121, 0.042], ["O", "2i", 0.2319, 0.0926, 0.1511], ["O", "2i", 0.3697, 0.1072, 0.869], ["N", "2i", 0.4623, 0.4598, 0.7058], ["H", "2i", 0.1503, 0.7515, 0.7323], ["H", "2i", 0.1828, 0.4988, 0.8241], ["H", "2i", 0.3511, 0.4556, 0.9811], ["H", "2i", 0.1995, 0.4593, 0.6095], ["H", "2i", 0.2106, 0.8153, 0.302], ["H", "2i", 0.2446, 0.2034, 0.7002], ["H", "2i", 0.2797, 0.4903, 0.4148], ["H", "2i", 0.2473, 0.6108, 0.2057], ["H", "2i", 0.2525, 0.3542, 0.0809], ["H", "2i", 0.3732, 0.7163, 0.8171], ["H", "2i", 0.3207, 0.2758, 0.3213], ["H", "2i", 0.4703, 0.2125, 0.5968], ["H", "2i", 0.4475, 0.7558, 0.5969], ["I", "1b", 0, 0, 0.5]], "relaxed_in": "r²SCAN+rVV10", "starting_structure": "a measured one from the Crystallography Open Database"}, "values": {"electron_mass_mₑ": 3.9, "electron_masses_by_direction_mₑ": {"at 6° from b": 1.8, "at 16° from c": 6.8, "at 16° from the normal to the bc plane": 15}, "electron_density_of_states_mass_mₑ": 4.1, "effective_density_of_conduction_states_at_300_K_per_cm3": 2.1e+20, "conduction_bottom_at": "zone-boundary point k = (0, 0.5, 0)", "distance_to_the_next_conduction_band_eV": 0.0, "hole_mass_mₑ": 15, "hole_masses_by_direction_mₑ": {"at 9° from [110]": 8.9, "at 8° from [1−10]": 12, "normal to the ab plane": "over 50"}, "hole_density_of_states_mass_mₑ": 14, "effective_density_of_valence_states_at_300_K_per_cm3": 1.3e+21, "valence_top_at": "Γ", "distance_to_the_next_valence_band_eV": 0.0}, "ground_state": {"method": "r²SCAN+rVV10", "program": "dft", "energy_above_hull_meV_per_atom": 115, "magnetic_order": "none"}, "notes_on_the_results": {"notes": ["Holes, whose edge lies at Γ: 8.88 mₑ at 9° from [110], 12.1 at 8° from [1−10] and over 760 normal to the ab plane, with a harmonic mean of 15.3. Their density-of-states mass, with all bands and valleys, is 14.1 mₑ. At the edge's own wavevector, the next band lies 0.04 eV lower. Among the states within 0.1 eV of the edge, that vertical distance falls to zero.", "HSE06 puts the conduction bottom at Γ, so the electrons' masses may differ from these.", "The remaining notes are on the crystal's structure and ground state.", "The crystal's relaxation moved far from the starting structure.", "Its volume ends 6% smaller than in the measured structure from which it began. The calculation leaves out thermal and zero-point expansion."], "on_the_method": {"known_error": "We have no test on bands as narrow as its electrons' and holes', whose masses depend strongly on the functional, and whose real carriers often hop as small polarons."}}, "run_times": {"this_property": ["r²SCAN+rVV10 single point with band energies, 6 runs (46 atoms, 24 k-points): from 6 s (bands at 1 k-point) to 44 s (bands at 320 k-points) on 16 vCPUs (AMD EPYC), summing to 2.8 min.", "BoltzTraP2, band interpolation and Boltzmann transport (46 atoms, 6 bands, 374 irreducible k-points): 7 s on 4 vCPUs (AMD EPYC).", "Together these used 44 vCPU-minutes."]}}